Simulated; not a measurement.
{"formula": "C6H22N2O6P2", "space_group": "P2_1/c", "property": "effective masses", "method": {"name": "r²SCAN+rVV10 without spin–orbit coupling or phonons, as the bare bands' conductivity masses, averaged over each edge's carriers at 300 K", "program": "The DFT code and BoltzTraP2 26.3.1"}, "notes": ["A carrier's mass is the harmonic mean over directions.", "The distance to the next band is the least at one k-point, among the states within 0.1 eV of the edge.", "Values are capped at 50 mₑ. A heavier mass is only rough, and the interpolation's noise can make it far too light.", "Coordinates of k are in the reciprocal axes of the conventional cell.", "The remaining notes are on the crystal's structure and ground state.", "In a crystal of molecules, the gap in r²SCAN+rVV10 was typically 35 to 45% narrower than by G₀W₀ in our tests."], "caution": "Some of these results are doubtful; see the notes after them.", "values": {"electron_mass_mₑ": 2.5, "electron_masses_by_direction_mₑ": {"at 4° from a": 1.7, "along b": 2.2, "at 4° from the normal to the ab plane": 8.0}, "electron_density_of_states_mass_mₑ": 2.4, "effective_density_of_conduction_states_at_300_K_per_cm3": 9.3e+19, "conduction_bottom_at": "Γ", "distance_to_the_next_conduction_band_eV": 0.0, "hole_mass_mₑ": 15, "hole_masses_by_direction_mₑ": {"at 12° from [10−1]": 10, "along b": 11, "at 28° from the normal to the bc plane": "over 50"}, "hole_density_of_states_mass_mₑ": 13, "effective_density_of_valence_states_at_300_K_per_cm3": 1.2e+21, "valence_top_at": "near k = (0.25, 0, −0.55)", "distance_to_the_next_valence_band_eV": 0.0}, "structure": {"cell": {"a": 4.892, "b": 8.742, "c": 14.885, "beta": 107.2}, "sites": [["C", "4e", 0.003, 0.1262, 0.3926], ["C", "4e", 0.1079, 0.0122, 0.4729], ["C", "4e", 0.2224, 0.1543, 0.3408], ["H", "4e", 0.0797, 0.7318, 0.7678], ["H", "4e", 0.0489, 0.7351, 0.0796], ["H", "4e", 0.1516, 0.1148, 0.8071], ["H", "4e", 0.1957, 0.5849, 0.1574], ["H", "4e", 0.1541, 0.5979, 0.9449], ["H", "4e", 0.1183, 0.0269, 0.1126], ["H", "4e", 0.2622, 0.2176, 0.7274], ["H", "4e", 0.2572, 0.0526, 0.3031], ["H", "4e", 0.3092, 0.053, 0.5214], ["H", "4e", 0.4281, 0.188, 0.3892], ["H", "4e", 0.5529, 0.6704, 0.4877], ["P", "4e", 0.4698, 0.6254, 0.393], ["O", "4e", 0.179, 0.5503, 0.3707], ["O", "4e", 0.3152, 0.506, 0.6129], ["O", "4e", 0.4855, 0.7385, 0.8326], ["N", "4e", 0.1315, 0.2189, 0.7716]], "relaxed_in": "r²SCAN+rVV10", "starting_structure": "a measured one from the Crystallography Open Database"}, "ground_state": {"method": "r²SCAN+rVV10", "program": "dft", "energy_above_hull_meV_per_atom": 69, "magnetic_order": "none"}, "notes_on_the_results": {"notes": ["Holes, whose edge lies at a point near k = (0.25, 0, −0.55): 10.1 mₑ at 12° from [10−1], 11.1 along b and 61 at 28° from the normal to the bc plane, with a harmonic mean of 14.7. Their density-of-states mass, with all bands and valleys, is 13.4 mₑ. At the edge's own wavevector, the next band lies 0.07 eV lower. Among the states within 0.1 eV of the edge, that vertical distance falls to zero.", "HSE06 puts the valence top near k = (0.33, 0, −0.33), so the holes' masses may differ from these.", "The remaining notes are on the crystal's structure and ground state.", "Its volume ends 6% smaller than in the measured structure from which it began. The calculation leaves out thermal and zero-point expansion."], "on_the_method": {"known_error": "We have no test on crystals of molecules or on bands as narrow as its holes', whose masses depend strongly on the functional, and whose real carriers often hop as small polarons."}}, "run_times": {"this_property": ["r²SCAN+rVV10 single point with band energies, 7 runs (76 atoms, 16 k-points): from 9 s (bands at 1 k-point) to 74 s (bands at 204 k-points) on 16 vCPUs, summing to 4.2 min.", "BoltzTraP2, band interpolation and Boltzmann transport (76 atoms, 14 bands, 469 irreducible k-points): 14 s on 4 vCPUs (AMD EPYC).", "Together these used 67 vCPU-minutes."]}}